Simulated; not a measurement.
{"formula": "Rb6ZnCl8", "space_group": "R-3", "property": "spin–orbit splittings at the band edges", "method": {"name": "r²SCAN with spin–orbit coupling", "program": "dft", "known_error": "In our tests on 11 semiconductors with no atom heavier than tellurium, r²SCAN's split-off energies were typically 5% under the measured ones (in Carrier and Wei, arXiv:cond-mat/0403409), while its gaps are usually too narrow, and its spin splittings have had only one test against measurement (Sakano et al., arXiv:1205.3005)."}, "notes": ["The bands, and so the gap, were made self-consistent with spin–orbit coupling, with no atom moved.", "The crystal has an inversion, which with time reversal keeps every level twofold, so no band's spins are split.", "Coordinates of k are in the reciprocal axes of the conventional cell.", "The remaining notes are on the crystal's structure and ground state.", "The gap of a halide in r²SCAN+rVV10 is typically 25 to 35% too narrow, by our tests."], "structure": {"cell": {"a": 9.308, "c": 18.408}, "sites": [["Rb", "18f", 0.0216, 0.4094, 0.9173], ["Zn", "3a", 0, 0, 0], ["Cl", "6c", 0, 0, 0.3486], ["Cl", "18f", 0.0092, 0.2261, 0.078]], "relaxed_in": "r²SCAN+rVV10", "starting_structure": "a guess, made by putting other elements into a known structure and scaling its cell"}, "values": {"r²SCAN_gap_without_the_coupling_eV": 4.99, "r²SCAN_gap_with_the_coupling_eV": 4.95, "valence_top_at": "zone-boundary point k = (0, 0, 1.5)", "conduction_bottom_at": "Γ", "valence_spin_splitting_meV": 0, "valence_spin_splitting_coefficient_α_eV_Å": 0, "conduction_spin_splitting_meV": 0, "conduction_spin_splitting_coefficient_α_eV_Å": 0}, "ground_state": {"method": "r²SCAN+rVV10", "program": "dft", "energy_above_hull_meV_per_atom": 66, "magnetic_order": "none"}, "notes_on_the_results": {"notes": ["Without the coupling, neither edge is a threefold level that lies clear of the other bands, so no split-off energy is given."]}, "run_times": {"this_property": ["r²SCAN single point, 2 runs (15 atoms): 11 s (3×3×3 k-mesh) and 22 s (80 k-points) on 4 vCPUs (Intel Xeon).", "r²SCAN single point with band energies (15 atoms, 3×3×3 k-mesh, bands at 44 k-points): 10 s on 16 vCPUs (Intel Xeon).", "r²SCAN single point with band energies (15 atoms, 3×3×3 k-mesh, bands at 18 k-points): 22 s on 4 vCPUs (Intel Xeon).", "r²SCAN+SOC single point with band energies (15 atoms, 3×3×3 k-mesh, with a search for the band edges over many further k-points): 9 s on 16 vCPUs (Intel Xeon).", "Together these used 8.7 vCPU-minutes."]}}